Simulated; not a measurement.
{"formula": "Ca3Mg7Ga4", "space_group": "C2/m", "property": "relaxed structure and formation energy", "method": {"name": "r²SCAN", "program": "dft", "known_error": "On alloys and other crystals with few anions or none in our tests, it missed measured formation enthalpies by 0.05 eV per atom and volumes by 1.5% on average. Its competing phases and elements may have used any of our builds. Put on one zero, their energies agreed within 0.13 meV per atom in nine of ten, but about one magnetic run in fifty ended in another state."}, "notes": ["A learned potential took the relaxation's first steps, and DFT finished it. No distortion of lower symmetry was looked for, except any that an order of spins or orbitals brings, so the crystal may be unstable against one.", "The hull is built from a list of measured and predicted phases of these elements, in the same method. Most of those were relaxed by a learned potential and then loosely by DFT, which in a few left the potential's cell as it was.", "The states at the Fermi level are averaged over about 0.1 eV.", "A label such as Ca1 counts that element's sites, in the structure's order.", "The formation energy is relative to fcc Ca, hcp Mg and α-Ga.", "Our list of phases has no other structure of this formula, so none was compared."], "values": {"formation_energy_eV_per_atom": -0.299, "energy_above_hull_meV_per_atom": 2, "cohesive_energy_eV_per_atom": 2.41, "band_gap_eV": 0.0, "states_at_fermi_level_per_eV_per_atom": 0.42, "unenhanced_sommerfeld_coefficient_mJ_per_K2_per_mol_of_atoms": 0.98, "density_g_per_cm3": 2.9, "volume_Å3_per_atom": 23.3, "magnetic_order": "none", "dimensions_of_bonding": 3, "is_polar": false, "nearest_neighbours_Å": {"Mg–Ga": 2.78, "Ca–Ga": 3.15}, "neighbours": {"Ca1": "6 Ga (2 at 3.31 and 4 at 3.39 Å) and 10 Mg (2 at 3.65, 4 at 3.69 and 4 at 3.79 Å)", "Ca2": "4 Ga (2 at 3.15 and 2 at 3.27 Å) and 10 Mg at 3.30 to 3.59 Å", "Mg1": "2 Ga at 2.82 Å (180° apart), 6 Mg (4 at 3.20 and 2 at 3.32 Å) and 4 Ca at 3.50 Å [cuboctahedron]", "Mg2 and Mg4": "3 Ga at 2.79 to 2.84 Å, 5 Mg at 2.95 to 3.32 Å and 4 Ca at 3.34 to 3.79 Å", "Mg3": "4 Ga (2 at 2.78, 1 at 2.79 and 1 at 2.86 Å), 1 Mg at 2.95 Å and 5 Ca (2 at 3.30, 1 at 3.43 and 2 at 3.69 Å) [2 more Mg at 3.43 Å]", "Ga1": "6 Mg at 2.78 to 2.86 Å and 3 Ca (2 at 3.27 and 1 at 3.31 Å)", "Ga2": "5 Mg (2 at 2.79, 2 at 2.81 and 1 at 2.84 Å) and 4 Ca (2 at 3.15 and 2 at 3.39 Å)"}, "lowest_mixture_of_other_formulas": [{"formula": "CaMg2Ga", "space_group": "Cmcm", "share_of_atoms": 0.571, "formation_energy_eV_per_atom": -0.301, "structure_is_from": "Alexandria"}, {"formula": "CaMg2Ga2", "space_group": "I4/mmm", "share_of_atoms": 0.357, "formation_energy_eV_per_atom": -0.363, "structure_is_from": "Alexandria"}, {"formula": "Mg", "share_of_atoms": 0.071}], "energy_above_that_mixture_meV_per_atom": 2}, "structure": {"cell": {"a": 16.772, "b": 4.523, "c": 10.602, "beta": 125.8}, "sites": [["Ca", "2a", 0, 0, 0], ["Ca", "4i", 0.3044, 0, 0.2919], ["Mg", "2c", 0, 0, 0.5], ["Mg", "4i", 0.1659, 0, 0.4236], ["Mg", "4i", 0.3209, 0, 0.9847], ["Mg", "4i", 0.4898, 0, 0.7039], ["Ga", "4i", 0.1126, 0, 0.8271], ["Ga", "4i", 0.3361, 0, 0.7362]], "relaxed_in": "r²SCAN", "before_relaxation": {"source": "a calculated one from the Alexandria database", "space_group": "C2/m", "cell": {"a": 16.953, "b": 4.534, "c": 10.65, "beta": 125.85}, "sites": [["Ca", "2a", 0, 0, 0], ["Ca", "4i", 0.3044, 0, 0.2933], ["Mg", "2c", 0, 0, 0.5], ["Mg", "4i", 0.1654, 0, 0.4238], ["Mg", "4i", 0.3209, 0, 0.9839], ["Mg", "4i", 0.4898, 0, 0.7046], ["Ga", "4i", 0.1146, 0, 0.8266], ["Ga", "4i", 0.3374, 0, 0.7378]]}}, "notes_on_the_results": {"notes": ["The relaxed crystal is itself among the listed phases, one from Alexandria.", "No lower state came from starting with parallel or opposed spins."]}, "run_times": {"relaxation_and_ground_state": ["The learned potential PET-MAD, first guess at the structure, which DFT may not use (14 atoms): 13 s on 4 vCPUs (AMD EPYC).", "r²SCAN single point, 2 runs (14 atoms): 14 s (120 k-points, light settings) and 26 s (36 k-points, spin-polarised) on 4 vCPUs (AMD EPYC).", "r²SCAN single point, 9 runs: from 7 s (14 atoms, 144 k-points, light settings) to 29 s (28 atoms, 72 k-points, spin-polarised, light settings) on 16 vCPUs (AMD EPYC), summing to 2.2 min.", "r²SCAN relaxation (14 atoms, 135 k-points, 5 steps): 16 s on 16 vCPUs (AMD EPYC).", "r²SCAN single point with band energies (14 atoms, 135 k-points, bands at 218 k-points): 24 s on 16 vCPUs (AMD EPYC).", "Together these used 50 vCPU-minutes."]}}